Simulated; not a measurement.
{"formula": "BaPd2", "space_group": "Fd-3m", "property": "Raman spectrum", "method": {"name": "harmonic modes at Γ, from force constants by perturbation theory in r²SCAN", "program": "The DFT code, with our own scripts for the modes and their symmetries", "known_error": "In our tests on 8 metals, half of 23 measured Raman lines were met within 2.1%, but three were 13 to 15% off."}, "notes": ["The lines' areas aren't calculated.", "The k-points can move a metal's low modes far: in our tests a denser mesh raised one by half in one metal, and made a large imaginary one real in another."], "caution": "Some of these results are doubtful; see the notes after them.", "values": {"lines_allowed_by_symmetry": 1, "strongest_line_cm-1": 108, "strongest_line_percent_of_area": null, "strongest_line_efficiency_1e-9_per_cm_per_sr": null, "total_efficiency_1e-9_per_cm_per_sr": null, "lines": [{"frequency_cm-1": 108, "symmetry": "T2g", "kinetic_energy_and_motion": "Ba 100%"}], "optical_modes_by_where_symmetry_allows_them": {"Raman": "T2g", "infrared": "2T1u", "neither Raman nor infrared": "A2u + Eu + T2u"}}, "structure": {"origin_choice": 2, "cell": {"a": 8.013}, "sites": [["Ba", "8a", 0.125, 0.125, 0.125], ["Pd", "16d", 0.5, 0.5, 0.5]], "relaxed_in": "r²SCAN", "starting_structure": "a calculated one from the Materials Project"}, "ground_state": {"method": "r²SCAN", "program": "dft", "energy_above_hull_meV_per_atom": 0, "magnetic_order": "none"}, "notes_on_the_results": {"notes": ["In r²SCAN the crystal has no gap, so any laser would be in resonance.", "A separate calculation of its harmonic spectrum, by frozen waves, found no imaginary mode at its own wavevectors."]}, "run_times": {"this_property": ["r²SCAN DFPT Γ-point phonons with their ground state (6 atoms, 9×9×9 k-mesh): 2.6 min on 16 vCPUs (AMD EPYC)."]}}